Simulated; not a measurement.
{"formula": "Sr2TmReO6", "space_group": "Fm-3m", "property": "electric field gradients and quadrupole couplings", "method": {"name": "r²SCAN", "program": "our DFT code", "known_error": "In our tests on 74 crystals, none a known magnet or with a U, 83 quadrupole couplings lay typically 10% from the measured ones, but small ones can be far off, and in four salts with nearly degenerate d orbitals Fe's Mössbauer splittings were mostly 1.6 to 3 times too large."}, "notes": ["The gradients are for atoms at rest. Vzz is the tensor's principal value of largest size. A coupling is the size of eQVzz/h, for the isotope's tabulated quadrupole moment Q (Stone, IAEA, INDC(NDS)-0833, 2021).", "Spin–orbit coupling is left out, which can move the gradients at and beside Re. In our tests it moved some heavy elements' by next to nothing, and Bi's in Bi₂Se₃ by over half.", "The gradients are those of the magnetic state, whose order, uneven filling of the orbitals or slight distortion can give a site a gradient or an asymmetry that the structure's symmetry forbids. Where it makes a site's atoms differ, the largest is given. An NQR line leaves out the hyperfine field of that order, which would split it.", "In our tests on five metals of lanthanides with 4f in the core, each relaxed in both codes, our DFT code's and VASP's gradients at atoms other than the lanthanide and Pt differed by up to a quarter, and small ones and their asymmetries by more.", "Any hyperfine field from the 4f moments of Tm is left out.", "The remaining notes are on the crystal's structure and ground state.", "Tm is calculated as trivalent, with its 4f electrons held in the core, so their moment and levels are left out. Its PAW file is pslibrary's, regenerated with an added f projector that was set by agreement with VASP.", "Without a U, r²SCAN can turn an insulating oxide or halide with moments into a metal.", "r²SCAN can give a metal moments that are too large, or that the real one lacks, and can choose the wrong order."], "caution": "The crystal's structure or ground state is in some doubt; see the notes after the results.", "structure": {"cell": {"a": 8.2}, "sites": [["Sr", "8c", 0.25, 0.25, 0.25], ["Tm", "4a", 0, 0, 0], ["Re", "4b", 0.5, 0.5, 0.5], ["O", "24e", 0.2624, 0, 0]], "relaxed_in": "r²SCAN", "starting_structure": "a calculated one from the Materials Project"}, "values": {"sites": {"Sr": {"Vzz_1e21_V_per_m2": 0.0}, "Tm": {"Vzz_1e21_V_per_m2": 0.0}, "Re": {"Vzz_1e21_V_per_m2": 0.0}, "O": {"Vzz_1e21_V_per_m2": 1.37, "asymmetry": 0.0, "Vzz_axis": "along ⟨100⟩ (along its bonds to Re and Tm)", "isotope": "17O", "quadrupole_coupling_size_MHz": 0.849, "highest_NQR_line_MHz": 0.255}}}, "ground_state": {"method": "r²SCAN", "program": "our DFT code", "energy_above_hull_meV_per_atom": 35, "magnetic_order_without_4f_moments": "ferromagnetic", "kind_of_order_is_decided_in_this_method": false}, "notes_on_the_results": {"notes": ["Among the atoms of O, Vzz lies along 3 different directions.", "By Löwdin's projections, O's p orbital along the axis of Vzz holds 1.61 electrons, and the two across it 1.68 each on average. These counts move charge from anions to cations, so they compare only between sites with like neighbours, and to about 0.03 electron. In our tests an imbalance of under 0.2 electron followed the gradient poorly.", "The remaining notes are on the crystal's structure and ground state.", "The magnetic order is undecided, since the lowest states are too close to rank with confidence.", "The Re ions lie on a symmetry axis and, by a rough count from the net moment, may have their d level partly filled. Uniform strains that split it led to no clearly lower state, but no run started from a Jahn–Teller distortion that alternates from ion to ion. So r²SCAN could have missed a gap that needs such a distortion, or an order of the orbitals or charges.", "The ground state leaves out spin–orbit coupling, which is strong on Re, and can change or remove the moments, and with them the order and any gap."]}, "run_times": {"this_property": ["Our DFT code, r²SCAN single point with electric field gradients, 2 runs (10 atoms, spin-polarised): 12 s (11×11×11 k-mesh) and 18 s (14×14×14 k-mesh) on 16 vCPUs (AMD EPYC).", "Our DFT code, r²SCAN single point (10 atoms, 9×9×9 k-mesh, spin-polarised): 18 s on 4 vCPUs (AMD EPYC).", "Together these used 9.2 vCPU-minutes."]}}